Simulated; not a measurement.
{"formula": "Li3Ca2OsO6", "space_group": "C2/m", "property": "effective masses", "method": {"name": "r²SCAN without spin–orbit coupling or phonons, as the bare bands' conductivity masses, averaged over each edge's carriers at 300 K", "program": "Our DFT code and BoltzTraP2 26.3.1"}, "notes": ["A carrier's mass is the harmonic mean over directions.", "The distance to the next band is the least at one k-point, among the states within 0.1 eV of the edge.", "Spin–orbit coupling on its heavy atoms can change the masses markedly.", "The moments are held in their order, which a real crystal may have lost at 300 K. Another order, even of nearly the same energy, can halve or double a heavy mass.", "Values are capped at 50 mₑ. A heavier mass is only rough, and the interpolation's noise can make it far too light.", "The remaining notes are on the crystal's structure and ground state.", "With spin–orbit coupling a gap in r²SCAN is usually too narrow, so it needn't be nearer the real one than the gap without.", "The magnetic orders were compared without spin–orbit coupling, which is strong on Os, and can change which is lowest.", "r²SCAN can choose the wrong magnetic order, or give one to a crystal that really has none."], "caution": "Some of these results are doubtful; see the notes after them.", "values": {"electron_mass_mₑ": 10, "electron_masses_by_direction_mₑ": {"along a": 3.7, "along b": "over 50", "normal to the ab plane": "over 50"}, "electron_density_of_states_mass_mₑ": 14, "effective_density_of_conduction_states_at_300_K_per_cm3": 1.3e+21, "distance_to_the_next_conduction_band_of_its_spin_eV": 0.0, "hole_mass_mₑ": 14, "hole_masses_by_direction_mₑ": {"at 20° from a": 8.9, "at 20° from the normal to the ab plane": 14, "along b": 30}, "hole_density_of_states_mass_mₑ": 13, "effective_density_of_valence_states_at_300_K_per_cm3": 1.1e+21, "distance_to_the_next_valence_band_of_its_spin_eV": 0.0}, "structure": {"cell": {"a": 5.492, "b": 9.949, "c": 5.188, "beta": 108.16}, "sites": [["Li", "2a", 0, 0, 0], ["Li", "4g", 0, 0.3749, 0], ["Ca", "4h", 0, 0.1698, 0.5], ["Os", "2d", 0, 0.5, 0.5], ["O", "4i", 0.2711, 0, 0.7328], ["O", "8j", 0.212, 0.3587, 0.738]], "relaxed_in": "r²SCAN", "starting_structure": "a calculated one from the Alexandria database"}, "ground_state": {"method": "r²SCAN", "program": "our DFT code", "energy_above_hull_meV_per_atom": 30, "magnetic_order": "antiferromagnetic"}, "repeats": [{"of": "a calculation of effective masses", "report": ["Carrier masses, on the structure that our DFT code relaxed, by BoltzTraP2 on VASP's bands in r²SCAN without spin–orbit coupling, whose gap is 1.73 eV. They are averaged over the carriers in all of a band edge's valleys at 300 K, with one relaxation time.", "Electrons: 3.69 mₑ along a, 57 along b and 120 normal to the ab plane, with a harmonic mean of 10.1. Their density-of-states mass, with all bands and valleys, is 13.5 mₑ. At the edge's own wavevector, the next band of its spin lies 0.15 eV higher. Among the states within 0.1 eV of the edge, that vertical distance falls to about 0.01 eV.", "Holes: 8.78 mₑ at 19° from a, 13.7 at 19° from the normal to the ab plane and 29.9 along b, with a harmonic mean of 13.6. Their density-of-states mass, with all bands and valleys, is 12.4 mₑ. At the edge's own wavevector, the next band of its spin lies 0.11 eV lower. Among the states within 0.1 eV of the edge, that vertical distance falls to zero.", "A mass over 50 mₑ is only rough, and the interpolation's noise can make it far too light.", "The magnetic cell is twice as large as the crystal's primitive cell. That folds the bands, so the next band can be the same one, brought from another wavevector.", "Each run chooses its own uniform k-mesh, which here has 196 points, so part of any difference from another run may be the mesh's."], "run_times": {"this_calculation": ["BoltzTraP2, band interpolation and Boltzmann transport (24 atoms, 12 bands, 377 irreducible k-points): 6 s on 4 vCPUs (AMD EPYC)."]}}], "notes_on_the_results": {"notes": ["Electrons: 3.69 mₑ along a, 57 along b and 120 normal to the ab plane, with a harmonic mean of 10.1. Their density-of-states mass, with all bands and valleys, is 13.5 mₑ. At the edge's own wavevector, the next band of its spin lies 0.16 eV higher. Among the states within 0.1 eV of the edge, that vertical distance falls to zero.", "The gap of these bands, 1.68 eV, is well under HSE06's, 2.96, so their edges may be other states than the real ones, or have other shapes.", "The magnetic cell is twice as large as the crystal's primitive cell. That folds the bands, so the next band can be the same one, brought from another wavevector.", "The remaining notes are on the crystal's structure and ground state.", "Without a U, the gap in r²SCAN of a compound with moments on an open d shell can be several times too narrow."], "on_the_method": {"known_error": "We have no test on magnets or on bands as narrow as its electrons' and holes', whose masses depend strongly on the functional, and whose real carriers often hop as small polarons."}}, "run_times": {"this_property": ["Our DFT code, r²SCAN single point with band energies, 5 runs (24 atoms, 144 k-points, spin-polarised): from 35 s (bands at 60 k-points) to 2.9 min (bands at 320 k-points) on 16 vCPUs (Intel Xeon), summing to 8.7 min.", "BoltzTraP2, band interpolation and Boltzmann transport (24 atoms, 12 bands, 372 irreducible k-points): 7 s on 4 vCPUs (Intel Xeon).", "Together these used 2.3 vCPU-hours."]}}